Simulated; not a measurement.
{"step": "Ru(CH2CHCH2)2(cod)* + O* → Ru(CH2CHCH2)2* + cyclo[CH(O)CH2CH2CHCHCH2CH2CH]*", "covered_by": "O*, 12 in the cell, or 7.5 a nm²", "abbreviations": {"cod": "1,5-cyclooctadiene, C8H12"}, "face": "Ru(0001)", "about": "Part of a network of reactions for the thermal atomic layer deposition of Ru on itself. The slab was cut from the crystal at rev-vdW-DF2's lattice (a = 2.711, c = 4.276 Å), and is 6.4 Å thick, with its lowest 50% of atoms held. In rev-vdW-DF2's tests of this slab with Cl, CO and an adatom, a finer k-mesh than the energies' moved an energy of adsorption by up to 0.01 eV (0.5%), a wider cell (where the site was the same) by 0.01 eV (0.6%), and more held layers by 0.07 eV (3.3%), where the percentages are of those energies' mean size.", "method": "Plane-wave PAW DFT in our DFT code. rev-vdW-DF2 made the structures and vibrations, from starts that learned potentials proposed, and r²SCAN+rVV10, optB88-vdW and RPBE are single points on those structures. optB88-vdW is close kin to rev-vdW-DF2, so their agreement shows little. RPBE has no dispersion, so it binds large fragments too weakly, to the slab and to each other. A star marks what is adsorbed. Energies are electronic, with no zero-point energy unless they say so. PET-MAD ran with D3 dispersion. The slab is Ru100, with its lowest 50 atoms held, in a cell of 1.59 nm² by 27.5 Å, with a dipole correction. Its k-mesh is 2×2 shifted for structures and 3×3 shifted for energies, which are extrapolated from a Gaussian smearing of 0.2 eV. Each energy had a search for lower electronic states. rev-vdW-DF2's also tested for a magnet, and the other methods have spin only where it found one. In a bond or a structure the slab's atoms are marked (s) and the layer's (l), and z is from the slab's highest atom under the layer alone. Atoms count as bonded within 1.22 times the sum of their covalent radii plus 0.1 Å, and hollows of different stacking aren't told apart. Wavenumbers are with the slab held still, so by the reduced mass the stretch of a bond to one of its atoms is too low, by up to about half where that atom is much the lighter. The layer is held still too, so the stretch of a heavy atom's bond to one of its light atoms can be several times too low. The layer's copies are spectators, and whatever the equation names is added to them. Every structure has that same count, which stay whole on the slab but are arranged anew, and its energy is taken against the layer alone, as its own search arranged it, which needn't be the lowest way. What is added can squeeze the spectators into the rest of a small cell, which can cost more than on a wide face at this coverage. Only a metal atom that is added, bare or in a complex, may bond to spectators, and not if one of its ligands is their like. Any other bond to one counts as another species, and so as another step. Whether such a layer would form, or last at a process's temperature, isn't tested here. Each reactant and product is at its lowest found, in a cell of its own with the whole layer. But Ru(CH2CHCH2)2(cod)* was sought by landing the free molecule, so a lower form may lie behind a barrier. A path may pass through such a form, and the values still count from the given one.", "the_layer_alone_in_rev-vdW-DF2": {"copies_by_their_bonds": {"O to 3 Ru": 12}}, "search": "The learned potential PET-MAD began 32 scans, tried tops in 112 further arrangements of the spectators, and refined the lowest. DFT tried 2 of its lowest paths, and a lower one may exist. Moves between sites, of the spectators too, are taken to be faster than the step.", "known_errors": ["Against 15 barriers of small molecules on Ru, Rh, Ir and NiAl, derived from measurements (three are those of functionals that match molecular beams, one of them RPBE), the mean absolute error was 0.41 eV (46% of the mean size) in rev-vdW-DF2, 0.50 (55%) in r²SCAN+rVV10, 0.35 (39%) in optB88-vdW and 0.16 (18%) in RPBE. On average rev-vdW-DF2 put the 7 from the gas 0.56 eV (77%) too low, the 5 splittings on the surface 0.29 eV (31%) too low and the 3 recombinations 0.28 eV (22%) too high. In rev-vdW-DF2, 29 differences between them of over 0.2 eV (0.87 on average) were 58% off, and 86% had the right sign. So rev-vdW-DF2 missed our pass mark (0.2 eV and 25%, with differences under 50% off and 85% right in sign). RPBE met it. Trends between faces are barely tested. No measured case had a halogen, a precursor or a large ligand, or was on Mo or a silicide.", "In all 26 whole reactions that were checked against tabulated enthalpies (of metal halides, carbonyls and RuO₄), all four methods put the way from the gaseous precursor to the film too far uphill, by a mean 1.6 to 1.9 eV a molecule (47% to 57% of the mean size). Their spread doesn't show this error, and how it's shared among the steps is unknown.", "That check is of clean faces. Among spectators only two values were checked, water's binding among O on Ru and CO's barrier to burning among O on Rh (with 0.44 of a layer, against the measured 0.5), and the mean absolute error was 0.18 eV (20% of the mean size) in rev-vdW-DF2, 0.33 (37%) in r²SCAN+rVV10, 0.18 (21%) in optB88-vdW and 0.27 (30%) in RPBE. These are too few for a pass.", "A lower arrangement may exist. A fragment that is no step's reactant has seldom had such a start.", "Of 161 random states and tops on covered faces, a search twice as long from another seed found one lower by over 0.1 eV for 29 (18%), by 1.12 eV at most, and only a higher one for 25. It found one for 1 of the 2 that had none.", "In 14 random cases with no spin in the narrower cells, VASP's r²SCAN+rVV10 gave the saddles' heights over their two ends within 0.008 eV of this program's on average (1.0% of their mean size), and 0.04 eV at worst."], "outcome": "On the lowest proposed path DFT couldn't converge this step's saddle, so the barrier is only an estimate, which may be too high or too low. The top is no stationary point: DFT relaxed it with its reacting coordinates held where PET-MAD's path was highest, and with springs on any other bond within the adsorbate that was about to part. Its distances from the slab were held too, as a first relaxation slid away from that point or was otherwise unsound. ", "in_rev-vdW-DF2": {"apart": {"Ru(CH2CHCH2)2(cod)*": "C to 1 Ru (×2)", "O*": "O to 3 Ru"}, "at_the_top": {"bonds_to_the_slab_Å": {"H11–Ru(s)": [2.01], "C13–Ru(s)": [2.22], "C15–Ru(s)": [2.24], "C28–Ru(s)": [2.3], "O38–Ru(s)": [2.04, 2.04, 2.05]}, "own_bonds_Å": {"Ru1–C2": 2.08, "Ru1–C5": 2.07, "C2–C5": 1.43, "Ru1–C7": 2.06, "C5–C7": 1.43, "Ru1–C10": 2.0, "C10–H11": 1.16, "C10–C13": 1.47, "C13–C15": 1.45, "C18–C20": 1.34, "C20–C22": 1.51, "C22–C25": 1.54, "C25–C28": 1.51, "C28–C30": 1.45, "C30–C32": 1.5, "C18–C35": 1.51, "C32–C35": 1.55}, "bader_charge_e": -0.53, "bader_charges_e": {"Ru1": 0.55, "C2": -0.13, "C5": -0.06, "C7": -0.12, "C10": -0.12, "C13": -0.12, "C15": -0.24, "C18": -0.03, "C20": -0.06, "C22": 0.04, "C25": 0.03, "C28": -0.13, "C30": 0.12, "C32": 0.05, "C35": 0.05, "O38": -0.84}, "work_function_eV": {"the_layer_alone": 6.06, "with_it": 4.45}, "wavenumbers_cm-1": "343i 28i 21 33 56 62 73 83 93 98 108 121 137 152 185 190 207 252 271 278 339 353 358 376 407 428 431 452 463 468 493 537 571 580 586 671 693 706 709 739 769 810 815 821 842 850 858 879 890 911 916 928 946 948 955 959 977 989 994 995 1020 1039 1066 1071 1121 1129 1142 1164 1169 1187 1190 1201 1225 1247 1288 1288 1304 1317 1331 1335 1351 1365 1365 1368 1379 1392 1409 1412 1434 1444 1466 1642 2294 2541 2760 2797 2881 2891 2919 2951 2964 2966 2987 3008 3015 3017 3022 3031 3049 3052 3052 3058 3059 3069", "to_the_nearest_spectators_Å": ["H26–O(l) 2.25", "H12–O(l) 2.31", "O38–O(l) 2.68"]}}, "notes": ["Some of the clean face's values are from a cell of another width.", "The clean face's top is no saddle."], "doubts": ["Some of these results are doubtful; see the notes after them."], "notes_on_the_results": {"doubts": ["On PET-MAD 13 of 112 starts of Ru(CH2CHCH2)2(cod)* on the clean face broke up, so it may split as it lands. Its state is only the lowest that stayed whole."]}, "run_times": ["a search for a fragment's layers with the learned potential PET-MAD (137 atoms): 3,325 s on 16 vCPUs (AMD EPYC).", "anneals by molecular dynamics, and relaxations with a learned potential, and not DFT (112 atoms): 113 s on one shared H100.", "relaxations with a learned potential, and not DFT (112 atoms): 1 s on one shared H100.", "rev-vdW-DF2 relaxation of a slab in our DFT code, 4 runs (112 atoms): 83 to 99 s each on 16 vCPUs (AMD EPYC).", "rev-vdW-DF2 single point on a slab in our DFT code, with a search for lower electronic states, 3 runs (112 atoms): 66 to 700 s each on 16 vCPUs (AMD EPYC).", "a search for a fragment's poses with the learned potential PET-MAD (137 atoms): 1,658 s on 16 vCPUs (Intel Xeon).", "a search for a step's saddles with the learned potential PET-MAD, 2 runs (138 to 150 atoms): 4,193 to 9,278 s each on 16 vCPUs (AMD EPYC, Intel Xeon).", "a search for a fragment's poses among spectators with the learned potential PET-MAD (149 atoms): 546 s on 16 vCPUs (Intel Xeon).", "rev-vdW-DF2 search for a saddle and its ends in our DFT code, with the learned potential PET-MAD choosing the steps, 2 runs (150 atoms): 9,645 to 19,996 s each on 16 vCPUs (Intel Xeon).", "r²SCAN+rVV10 single point on a slab in our DFT code, with a search for lower electronic states, 2 runs (112 to 150 atoms): 411 to 907 s each on 16 vCPUs (AMD EPYC, Intel Xeon).", "optB88-vdW single point on a slab in our DFT code, with a search for lower electronic states, 2 runs (112 to 150 atoms): 93 to 319 s each on 16 vCPUs (AMD EPYC, Intel Xeon).", "RPBE single point on a slab in our DFT code, with a search for lower electronic states, 2 runs (112 to 150 atoms): 111 to 116 s each on 16 vCPUs (AMD EPYC, Intel Xeon).", "rev-vdW-DF2 relaxation of a held top in our DFT code, with the learned potential PET-MAD choosing the steps, 2 runs (150 atoms): 209 to 301 s each on 16 vCPUs (AMD EPYC, Intel Xeon).", "a run of our DFT code that needed more memory (150 atoms): 578 s on 16 vCPUs (Intel Xeon).", "rev-vdW-DF2 single point on a slab in our DFT code, with a search for lower electronic states (150 atoms): 757 s on 32 vCPUs (Intel Xeon).", "rev-vdW-DF2 force constants of an adsorbate by finite differences in our DFT code, 7 runs (150 atoms): 1,576 to 4,694 s each on 16 vCPUs (Intel Xeon)."]}